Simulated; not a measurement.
{"material": "Pmn2₁ TaIrTe₄(001) on Fm-3m CoSi₂(111)", "family": "joints between two conductors", "design": {"substrate": "CoSi2", "film": "TaIrTe4", "fit": 1}, "method": "One abrupt interface between two stoichiometric slabs in vacuum, at 0 K, with the film strained to the substrate. Indices are on the axes of each space group's standard setting. Each crystal was relaxed beforehand in r²SCAN+rVV10 in VASP. The learned potential PET-MAD ranked its faces and endings, and with D3 chose the arrangement, and but for magnetic metals and some other magnets set the film's thinning and inner displacements and each slab's far face, which DFT holds as they are. r²SCAN+rVV10 in our DFT code (PAW, 480 eV, dipole correction) relaxed up to 6 Å on each side of the interface, and the same atoms of each slab alone, for up to three pairs of endings. The values are those of the pair with the highest work of separation less the cost of its two cuts, which is the potential's less what the bare slabs gain in DFT.", "check_against_measurements": {"summary": "The works were compared with published values for 30 pairs. The 6 pairs of solid elements, whose values rest on estimated surface energies, were 0.27 J/m² off (root mean square), but the 24 of a metal on a carbide, nitride or boride, mostly measured as liquid drops and then raised by 28% (the median by which the solid metals' calculated surface energies exceed their liquids' measured surface tensions), were 1.3 J/m² too high on average, and their differences hardly beat predicting none (1.15 against 1.26 J/m²). The work functions of 41 faces, nearly all of elements, were 0.31 eV off, and 0.11 eV too low on average. Works between other compounds, and the distance, are unchecked. About a fifth of the library was added after this comparison: most of its magnets, ordered alloys and semimetals, every crystal of over 24 atoms, and those with Pr, Nd or a noble gas.", "properties": {"work of separation": {"bar": "missed, with an error in a change of 1.18 J/m², against a bar of 0.45 and 1.44 for predicting no change", "least_change_taken_as_resolved": "1.45 J/m²"}, "contact potential": {"bar": "missed, with an error in a change of 0.41 eV, against a bar of 0.30 and 0.82 for predicting no change", "least_change_taken_as_resolved": "0.45 eV"}}}, "warnings": ["Nothing tests how far the two crystals would react in time, or whether this interface could be grown. Other faces, endings or oxygen contents can give very different values."], "caution": "Some of these results are doubtful; see the notes after them.", "substrate": {"formula": "CoSi2", "space_group": "Fm-3m", "lattice_lengths_A": [5.308, 5.308, 5.308], "face": "(111)", "cells_in_the_ending": 1, "outer_planes_before_relaxing": "Si, Co at 0.8 Å, Si at 1.5 Å", "on_the_relaxed_bare_face": "each element's outermost atom lies at a depth of 0.0 Å for Si and 0.6 Å for Co", "bare_work_function_eV": 5.23}, "film": {"formula": "TaIrTe4", "space_group": "Pmn2_1", "lattice_lengths_A": [3.817, 12.539, 13.399], "face": "(001)", "cells_in_the_ending": 1, "outer_planes_before_relaxing": "Te₂, Te₂ at 0.6 Å, Ta₂Ir₂ at 2.0 Å", "on_the_relaxed_bare_face": "each element's outermost atom lies at a depth of 0.0 Å for Te, 1.9 Å for Ta and 1.9 Å for Ir", "note": "The lattice lengths are the unstrained crystal's, and the bare levels the strained film's.", "bare_work_function_eV": 4.63}, "fit": "1 cell of TaIrTe₄(001) on 4 of CoSi₂(111), with [100] along [10-1], in 48.8 Å² and 72 atoms; the film is strained by +3.7% and −1.7% in the plane and −0.2% along its normal", "values": {"work_of_separation_J_per_m2": 0.53, "shortest_distance_across_A": 2.5, "contact_potential_eV": -0.59}, "standard_errors": {}, "definitions": {"work_of_separation_J_per_m2": "The energy to part the interface into two relaxed slabs, with the film still strained.", "shortest_distance_across_A": "The shortest distance between an atom of the substrate and one of the film.", "contact_potential_eV": "The film's work function less the substrate's, on the bare faces that join."}, "search": ["the learned potential PET-MAD, with D3's dispersion, relaxed 32 placings, and has a work of separation of 0.65 J/m² for this one", "CoSi₂ ends, before relaxing and in one cell of its face, in Si, Co at 0.8 Å, Si at 1.5 Å", "TaIrTe₄ ends, before relaxing and in one cell of its face, in Te₂, Te₂ at 0.6 Å, Ta₂Ir₂ at 2.0 Å"], "other_endings": [], "bonding": "shortest distance across 2.50 Å (Te–Co, the film's atom first); contacts within 1.17 times their covalent radii and 0.7 Å of both atoms' shortest: Te–Co 8.2 per nm² at 2.50–2.77 Å, Te–Si 6.1 per nm² at 2.73–2.82 Å", "structure": {"cell_A": [[3.753, 0.0, 0.0], [0.0, 13.002, 0.0], [0.0, 0.0, 35.84]], "symbols": "Si Co Si Si Co Si Si Co Si Si Co Si Si Co Si Si Co Si Si Co Si Si Co Si Si Co Si Si Co Si Si Co Si Si Co Si Si Co Si Si Co Si Si Co Si Si Co Si Te Te Te Te Ta Ir Ir Ta Te Te Te Te Te Te Te Te Ta Ir Ir Ta Te Te Te Te", "substrate_atoms": 48, "positions_from_the_learned_potential_A": [[3.75, 2.17, 6.54], [3.75, 13.0, 7.16], [1.87, 1.08, 7.94], [3.75, 0.0, 9.46], [1.87, 1.08, 10.23], [3.75, 2.17, 11.0], [1.88, 1.08, 12.52], [3.75, 2.18, 13.32], [3.75, 13.0, 14.01], [0.0, 2.19, 15.56], [0.0, 12.99, 16.35], [1.88, 1.08, 16.81], [1.87, 5.42, 6.54], [1.87, 3.25, 7.16], [3.75, 4.33, 7.94], [1.87, 3.25, 9.46], [3.75, 4.33, 10.23], [1.87, 5.42, 11.0], [3.75, 4.33, 12.51], [1.87, 5.4, 13.31], [1.87, 3.25, 14.05], [1.87, 5.38, 15.54], [1.88, 3.24, 16.53], [0.0, 4.33, 16.89], [3.75, 8.67, 6.54], [3.75, 6.5, 7.16], [1.87, 7.58, 7.94], [3.75, 6.5, 9.46], [1.87, 7.58, 10.23], [3.75, 8.67, 11.0], [1.88, 7.58, 12.52], [3.75, 8.68, 13.32], [3.75, 6.5, 14.02], [0.0, 8.69, 15.54], [3.75, 6.5, 16.36], [1.88, 7.6, 16.78], [1.87, 11.92, 6.54], [1.87, 9.75, 7.16], [3.75, 10.83, 7.94], [1.87, 9.75, 9.46], [3.75, 10.84, 10.23], [1.87, 11.92, 11.0], [3.75, 10.84, 12.5], [1.87, 11.9, 13.31], [1.88, 9.75, 14.04], [1.88, 11.89, 15.54], [1.88, 9.75, 16.53], [0.0, 10.82, 16.91], [0.03, 9.12, 29.3], [0.03, 2.44, 29.27], [1.9, 5.82, 28.83], [1.91, 12.29, 28.73], [1.91, 8.43, 27.4], [1.91, 1.7, 27.46], [0.04, 10.99, 27.34], [0.03, 4.27, 27.35], [0.03, 0.4, 26.11], [0.03, 6.88, 25.93], [1.91, 10.3, 25.51], [1.9, 3.55, 25.47], [1.91, 0.89, 22.68], [1.91, 7.78, 22.56], [0.04, 4.27, 22.21], [0.03, 10.82, 21.98], [0.03, 1.71, 20.83], [0.04, 8.4, 20.72], [1.91, 12.15, 20.63], [1.91, 5.81, 20.76], [1.92, 9.71, 19.29], [1.91, 3.24, 19.28], [0.03, 12.91, 18.88], [0.04, 6.45, 18.88]], "relaxed_positions_A": [[3.75, 2.17, 6.54], [3.75, 13.0, 7.16], [1.87, 1.08, 7.94], [3.75, 0.0, 9.46], [1.87, 1.08, 10.23], [3.75, 2.17, 11.0], [1.87, 1.11, 12.53], [3.75, 2.21, 13.32], [3.75, 13.04, 14.0], [-0.0, 2.2, 15.55], [-0.0, 13.08, 16.35], [1.87, 1.11, 16.83], [1.87, 5.42, 6.54], [1.87, 3.25, 7.16], [3.75, 4.33, 7.94], [1.87, 3.25, 9.46], [3.75, 4.33, 10.23], [1.87, 5.42, 11.0], [3.75, 4.37, 12.53], [1.87, 5.45, 13.33], [1.87, 3.29, 14.04], [1.87, 5.46, 15.56], [1.87, 3.28, 16.5], [-0.0, 4.35, 16.8], [3.75, 8.67, 6.54], [3.75, 6.5, 7.16], [1.87, 7.58, 7.94], [3.75, 6.5, 9.46], [1.87, 7.58, 10.23], [3.75, 8.67, 11.0], [1.87, 7.61, 12.53], [3.75, 8.69, 13.32], [3.75, 6.54, 14.03], [-0.0, 8.69, 15.55], [3.75, 6.53, 16.43], [1.87, 7.66, 16.89], [1.87, 11.92, 6.54], [1.87, 9.75, 7.16], [3.75, 10.83, 7.94], [1.87, 9.75, 9.46], [3.75, 10.84, 10.23], [1.87, 11.92, 11.0], [3.75, 10.85, 12.53], [1.87, 11.94, 13.3], [1.87, 9.79, 14.03], [1.87, 11.96, 15.54], [1.87, 9.82, 16.41], [-0.0, 10.89, 16.85], [0.0, 9.32, 29.34], [-0.0, 2.64, 29.32], [1.87, 6.02, 28.88], [1.88, 12.49, 28.77], [1.87, 8.63, 27.45], [1.87, 1.89, 27.5], [0.0, 11.19, 27.38], [-0.01, 4.47, 27.39], [-0.0, 0.6, 26.15], [-0.0, 7.08, 25.97], [1.88, 10.5, 25.56], [1.87, 3.75, 25.51], [1.88, 0.98, 22.83], [1.87, 7.73, 22.47], [-0.0, 4.16, 22.21], [-0.0, 10.77, 21.86], [-0.0, 1.57, 20.88], [-0.0, 8.26, 20.58], [1.87, 12.35, 20.79], [1.87, 5.68, 20.79], [1.87, 9.33, 19.05], [1.88, 3.05, 19.26], [-0.0, 12.63, 18.96], [-0.0, 6.22, 18.91]], "largest_force_eV_per_A": 0.035}, "notes_on_the_results": {"warnings": ["TaIrTe₄ has few states at its Fermi level, which its faces, strain or doping can therefore move, and it's calculated without spin–orbit coupling."]}, "run_times": ["structure search with the learned potential PET-MAD and D3 (72 atoms): 203 s on 16 vCPUs (AMD EPYC).", "r²SCAN+rVV10 relaxation of a slab in our DFT code, 3 runs (24 to 72 atoms): 43 to 569 s each on 16 vCPUs (Intel Xeon).", "r²SCAN+rVV10 single point of a slab in our DFT code, 3 runs (24 to 72 atoms): 132 to 497 s each on 16 vCPUs (AMD EPYC, Intel Xeon)."]}